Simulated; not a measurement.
{"series": "Responses to fields and strains: ZrO2 with 2 X on cation sites and 1 anion vacancy, in a cell of 32 formula units, with the dopants in quasi-random arrangement 2, stress-free", "what_changes": "the element X", "about": "These values are gathered from the members' own records, and the series may have further members that aren't given here. A pair of members is compared in the methods that have both. The methods disagree on it if two put it in opposite orders, each by more than any stated margin, and it's otherwise too close to tell if one is within that margin. Signs are counted likewise. A percentage is null where the mean size is within the margin. Agreement between methods doesn't show that they're right.", "quantities": [{"quantity": "the polar phase's mean static permittivity", "methods_and_checks": ["DFT, for one domain at 0 K, from structures that the learned potential PET-MAD proposed. Each functional has its own relaxations. Against measurements, the static permittivity of stress-free cells in r²SCAN+rVV10 had errors of −31 to +145% (8 values) in HfO2 and its alloys and −11 to +27% (6 values) in ZrO2 and its alloys."], "members": [{"member": "Al", "r²SCAN+rVV10": 26.0, "r²SCAN": 27.2, "PBEsol": 27.3, "LDA": 25.5, "HSE06": 26.2}, {"member": "Y", "r²SCAN+rVV10": 26.4, "r²SCAN": 27.3, "PBEsol": 27.9, "LDA": 26.0, "HSE06": 26.3}, {"member": "La", "note": "In every method the polar cell lies 26 to 30% of the way from the pure phase to the tetragonal phase, so its piezoelectric constants can be far from an undistorted one's.", "r²SCAN+rVV10": 32.1, "r²SCAN": 31.8, "PBEsol": 33.4, "HSE06": 29.9}], "agreement": {"margin": 0.3, "all methods": {"on_each_member's_sign": {"agree": 3, "disagree": 0}, "on_each_pair's_order": {"agree": 2, "disagree": 0, "too_close_to_tell": 1}}, "r²SCAN against r²SCAN+rVV10": {"on_each_member's_sign": {"agree": 3, "disagree": 0}, "on_each_pair's_order": {"agree": 2, "disagree": 0, "too_close_to_tell": 1}, "mean_difference": 0.6, "mean_absolute_difference_as_percent_of_the_mean_size": 2.8, "mean_absolute_difference_in_changes_between_members_as_percent_of_their_mean_size": 24.6}, "PBEsol against r²SCAN+rVV10": {"on_each_member's_sign": {"agree": 3, "disagree": 0}, "on_each_pair's_order": {"agree": 3, "disagree": 0}, "mean_difference": 1.37, "mean_absolute_difference_as_percent_of_the_mean_size": 4.9, "mean_absolute_difference_in_changes_between_members_as_percent_of_their_mean_size": 3.3}, "HSE06 against r²SCAN+rVV10": {"on_each_member's_sign": {"agree": 3, "disagree": 0}, "on_each_pair's_order": {"agree": 2, "disagree": 0, "too_close_to_tell": 1}, "mean_difference": -0.7, "mean_absolute_difference_as_percent_of_the_mean_size": 3.0, "mean_absolute_difference_in_changes_between_members_as_percent_of_their_mean_size": 39.3}, "LDA against r²SCAN+rVV10": {"on_each_member's_sign": {"agree": 2, "disagree": 0}, "on_each_pair's_order": {"agree": 1, "disagree": 0}, "mean_difference": -0.45, "mean_absolute_difference_as_percent_of_the_mean_size": 1.7, "mean_absolute_difference_in_changes_between_members_as_percent_of_their_mean_size": 25.0}}}, {"quantity": "the polar phase's e33, in C/m²", "methods_and_checks": ["DFT, for one domain at 0 K, from structures that the learned potential PET-MAD proposed. Each functional has its own relaxations. Signs are for an axis along the polarisation, as counted from the fluorite structure. This quantity wasn't checked against measurements in HfO2 or ZrO2."], "members": [{"member": "Al", "r²SCAN+rVV10": -2.23, "r²SCAN": -2.06, "PBEsol": -2.13, "LDA": -2.36, "HSE06": -2.0}, {"member": "Y", "r²SCAN+rVV10": -1.05, "r²SCAN": -0.88, "PBEsol": -0.95, "LDA": -1.12, "HSE06": -0.79}, {"member": "La", "note": "In every method the polar cell lies 26 to 30% of the way from the pure phase to the tetragonal phase, so its piezoelectric constants can be far from an undistorted one's.", "r²SCAN+rVV10": -0.86, "r²SCAN": -0.71, "PBEsol": -0.61, "HSE06": -0.55}], "agreement": {"margin": 0.015, "all methods": {"on_each_member's_sign": {"agree": 3, "disagree": 0}, "on_each_pair's_order": {"agree": 3, "disagree": 0}}, "r²SCAN against r²SCAN+rVV10": {"on_each_member's_sign": {"agree": 3, "disagree": 0}, "on_each_pair's_order": {"agree": 3, "disagree": 0}, "mean_difference": 0.163, "mean_absolute_difference_as_percent_of_the_mean_size": 11.8, "mean_absolute_difference_in_changes_between_members_as_percent_of_their_mean_size": 1.5}, "PBEsol against r²SCAN+rVV10": {"on_each_member's_sign": {"agree": 3, "disagree": 0}, "on_each_pair's_order": {"agree": 3, "disagree": 0}, "mean_difference": 0.15, "mean_absolute_difference_as_percent_of_the_mean_size": 10.9, "mean_absolute_difference_in_changes_between_members_as_percent_of_their_mean_size": 10.9}, "HSE06 against r²SCAN+rVV10": {"on_each_member's_sign": {"agree": 3, "disagree": 0}, "on_each_pair's_order": {"agree": 3, "disagree": 0}, "mean_difference": 0.267, "mean_absolute_difference_as_percent_of_the_mean_size": 19.3, "mean_absolute_difference_in_changes_between_members_as_percent_of_their_mean_size": 5.8}, "LDA against r²SCAN+rVV10": {"on_each_member's_sign": {"agree": 2, "disagree": 0}, "on_each_pair's_order": {"agree": 1, "disagree": 0}, "mean_difference": -0.1, "mean_absolute_difference_as_percent_of_the_mean_size": 6.1, "mean_absolute_difference_in_changes_between_members_as_percent_of_their_mean_size": 5.1}}}, {"quantity": "the polar phase's d33 with its plane clamped, in pm/V", "methods_and_checks": ["DFT, for one domain at 0 K, from structures that the learned potential PET-MAD proposed. Each functional has its own relaxations. Signs are for an axis along the polarisation, as counted from the fluorite structure. This quantity wasn't checked against measurements in HfO2 or ZrO2."], "members": [{"member": "Al", "r²SCAN+rVV10": -6.31, "r²SCAN": -5.81, "PBEsol": -6.26, "LDA": -6.73, "HSE06": -5.49}, {"member": "Y", "r²SCAN+rVV10": -2.71, "r²SCAN": -2.26, "PBEsol": -2.52, "LDA": -2.84, "HSE06": -1.97}, {"member": "La", "note": "In every method the polar cell lies 26 to 30% of the way from the pure phase to the tetragonal phase, so its piezoelectric constants can be far from an undistorted one's.", "r²SCAN+rVV10": -2.2, "r²SCAN": -1.83, "PBEsol": -1.58, "HSE06": -1.34}], "agreement": {"margin": 0.05, "all methods": {"on_each_member's_sign": {"agree": 3, "disagree": 0}, "on_each_pair's_order": {"agree": 3, "disagree": 0}}, "r²SCAN against r²SCAN+rVV10": {"on_each_member's_sign": {"agree": 3, "disagree": 0}, "on_each_pair's_order": {"agree": 3, "disagree": 0}, "mean_difference": 0.44, "mean_absolute_difference_as_percent_of_the_mean_size": 11.8, "mean_absolute_difference_in_changes_between_members_as_percent_of_their_mean_size": 3.2}, "PBEsol against r²SCAN+rVV10": {"on_each_member's_sign": {"agree": 3, "disagree": 0}, "on_each_pair's_order": {"agree": 3, "disagree": 0}, "mean_difference": 0.287, "mean_absolute_difference_as_percent_of_the_mean_size": 7.7, "mean_absolute_difference_in_changes_between_members_as_percent_of_their_mean_size": 13.9}, "HSE06 against r²SCAN+rVV10": {"on_each_member's_sign": {"agree": 3, "disagree": 0}, "on_each_pair's_order": {"agree": 3, "disagree": 0}, "mean_difference": 0.807, "mean_absolute_difference_as_percent_of_the_mean_size": 21.6, "mean_absolute_difference_in_changes_between_members_as_percent_of_their_mean_size": 2.9}, "LDA against r²SCAN+rVV10": {"on_each_member's_sign": {"agree": 2, "disagree": 0}, "on_each_pair's_order": {"agree": 1, "disagree": 0}, "mean_difference": -0.275, "mean_absolute_difference_as_percent_of_the_mean_size": 6.1, "mean_absolute_difference_in_changes_between_members_as_percent_of_their_mean_size": 8.1}}}, {"quantity": "the tetragonal phase's mean static permittivity", "methods_and_checks": ["DFT, for one domain at 0 K, from structures that the learned potential PET-MAD proposed. Each functional has its own relaxations. Against measurements, the static permittivity of stress-free cells in r²SCAN+rVV10 had errors of −31 to +145% (8 values) in HfO2 and its alloys and −11 to +27% (6 values) in ZrO2 and its alloys."], "members": [{"member": "Al", "note": "No value in r²SCAN+rVV10. It has a vibration that is unstable or too flat to judge, so nothing is given in which the ions move. In r²SCAN, PBEsol, LDA and HSE06 the tetragonal cell has distorted with the cell's own period, and only 50 to 61% of the Hf and Zr that could have eight bonds keep them. That can halve its permittivity. The other methods are in a less distorted form.", "r²SCAN": 35.4, "PBEsol": 34.6, "LDA": 32.8, "HSE06": 32.9}, {"member": "Y", "r²SCAN+rVV10": 43.9, "r²SCAN": 51.2, "PBEsol": 47.5, "LDA": 37.9, "HSE06": 48.6}, {"member": "La", "r²SCAN+rVV10": 53.2, "r²SCAN": 67.3, "PBEsol": 61.2, "LDA": 46.6, "HSE06": 65.7}], "agreement": {"margin": 0.5, "all methods": {"on_each_member's_sign": {"agree": 3, "disagree": 0}, "on_each_pair's_order": {"agree": 3, "disagree": 0}}, "PBEsol against r²SCAN": {"on_each_member's_sign": {"agree": 3, "disagree": 0}, "on_each_pair's_order": {"agree": 3, "disagree": 0}, "mean_difference": -3.53, "mean_absolute_difference_as_percent_of_the_mean_size": 6.9, "mean_absolute_difference_in_changes_between_members_as_percent_of_their_mean_size": 16.6}, "LDA against r²SCAN": {"on_each_member's_sign": {"agree": 3, "disagree": 0}, "on_each_pair's_order": {"agree": 3, "disagree": 0}, "mean_difference": -12.2, "mean_absolute_difference_as_percent_of_the_mean_size": 23.8, "mean_absolute_difference_in_changes_between_members_as_percent_of_their_mean_size": 56.7}, "HSE06 against r²SCAN": {"on_each_member's_sign": {"agree": 3, "disagree": 0}, "on_each_pair's_order": {"agree": 3, "disagree": 0}, "mean_difference": -2.23, "mean_absolute_difference_as_percent_of_the_mean_size": 4.4, "mean_absolute_difference_in_changes_between_members_as_percent_of_their_mean_size": 3.1}, "r²SCAN+rVV10 against r²SCAN": {"on_each_member's_sign": {"agree": 2, "disagree": 0}, "on_each_pair's_order": {"agree": 1, "disagree": 0}, "mean_difference": -10.7, "mean_absolute_difference_as_percent_of_the_mean_size": 18.1, "mean_absolute_difference_in_changes_between_members_as_percent_of_their_mean_size": 42.2}}}, {"quantity": "the monoclinic phase's mean static permittivity", "methods_and_checks": ["DFT, for one domain at 0 K, from structures that the learned potential PET-MAD proposed. Each functional has its own relaxations. Against measurements, the static permittivity of stress-free cells in r²SCAN+rVV10 had errors of −31 to +145% (8 values) in HfO2 and its alloys and −11 to +27% (6 values) in ZrO2 and its alloys."], "members": [{"member": "Al", "r²SCAN+rVV10": 19.4, "r²SCAN": 19.5, "PBEsol": 20.5, "LDA": 19.4, "HSE06": 18.8}, {"member": "Y", "r²SCAN+rVV10": 19.3, "r²SCAN": 19.7, "PBEsol": 20.1, "LDA": 19.0, "HSE06": 18.9}, {"member": "La", "r²SCAN+rVV10": 20.4, "r²SCAN": 20.8, "PBEsol": 21.2, "LDA": 20.0, "HSE06": 20.0}], "agreement": {"margin": 0.2, "all methods": {"on_each_member's_sign": {"agree": 3, "disagree": 0}, "on_each_pair's_order": {"agree": 2, "disagree": 0, "too_close_to_tell": 1}}, "r²SCAN against r²SCAN+rVV10": {"on_each_member's_sign": {"agree": 3, "disagree": 0}, "on_each_pair's_order": {"agree": 2, "disagree": 0, "too_close_to_tell": 1}, "mean_difference": 0.3, "mean_absolute_difference_as_percent_of_the_mean_size": 1.5, "mean_absolute_difference_in_changes_between_members_as_percent_of_their_mean_size": 27.3}, "PBEsol against r²SCAN+rVV10": {"on_each_member's_sign": {"agree": 3, "disagree": 0}, "on_each_pair's_order": {"agree": 2, "disagree": 0, "too_close_to_tell": 1}, "mean_difference": 0.9, "mean_absolute_difference_as_percent_of_the_mean_size": 4.6, "mean_absolute_difference_in_changes_between_members_as_percent_of_their_mean_size": 27.3}, "LDA against r²SCAN+rVV10": {"on_each_member's_sign": {"agree": 3, "disagree": 0}, "on_each_pair's_order": {"agree": 2, "disagree": 0, "too_close_to_tell": 1}, "mean_difference": -0.233, "mean_absolute_difference_as_percent_of_the_mean_size": 1.2, "mean_absolute_difference_in_changes_between_members_as_percent_of_their_mean_size": 36.4}, "HSE06 against r²SCAN+rVV10": {"on_each_member's_sign": {"agree": 3, "disagree": 0}, "on_each_pair's_order": {"agree": 2, "disagree": 0, "too_close_to_tell": 1}, "mean_difference": -0.467, "mean_absolute_difference_as_percent_of_the_mean_size": 2.4, "mean_absolute_difference_in_changes_between_members_as_percent_of_their_mean_size": 18.2}}}]}